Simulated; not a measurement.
{"series": "Ions by the loss of Br from MO2Br2, in the gas", "what_changes": "the central atom, M", "about": "These values are gathered from the members' own records, and the series may have further members that aren't given here. A pair of members is compared in the methods that have both. The methods disagree on it if two put it in opposite orders, each by more than any stated margin, and it's otherwise too close to tell if one is within that margin. Signs are counted likewise. A percentage is null where the mean size is within the margin. Agreement between methods doesn't show that they're right.", "quantities": [{"quantity": "the threshold at 0 K of dissociative attachment, with the electron on what is lost, in eV", "methods_and_checks": ["A threshold is the least energy that an electron has to bring for the parts at rest, with no barrier or resonance calculated, and a negative one means that the step gives out energy. Single points in PySCF, in a triple-zeta basis with diffuse functions (quadruple zeta for CCSD(T)), on ωB97X-D3(BJ) structures, with a shared spin–orbit shift and, unless the value is vertical, zero-point energy. A member may never have been made. Each ion has the lowest form that any start reached. Other isomers weren't searched for, and may lie lower. Thresholds of attachment aren't checked against measurements."], "members": [{"member": "e⁻ + CrO2Br2 → CrO2Br + Br⁻", "note": "ωB97M-V is 0.76 eV from CCSD(T) for this value, so the main value is unsure. CCSD(T) is unsure, since its triples move it by 1.09 eV for this value. Its own record has more doubts.", "ωB97M-V": -1.14, "PBE0-D3(BJ)": -0.89, "r²SCAN-D4": -0.46, "B2GP-PLYP-D3(BJ)": 0.61, "CCSD(T)": -0.38}, {"member": "e⁻ + MoO2Br2 → MoO2Br + Br⁻", "ωB97M-V": 0.16, "PBE0-D3(BJ)": 0.35, "r²SCAN-D4": 0.46, "B2GP-PLYP-D3(BJ)": 0.58, "CCSD(T)": 0.31}, {"member": "e⁻ + WO2Br2 → WO2Br + Br⁻", "ωB97M-V": 0.59, "PBE0-D3(BJ)": 0.73, "r²SCAN-D4": 0.78, "B2GP-PLYP-D3(BJ)": 0.92, "CCSD(T)": 0.67}, {"member": "e⁻ + RuO2Br2 → RuO2Br + Br⁻", "ωB97M-V": -1.47, "PBE0-D3(BJ)": -1.3, "r²SCAN-D4": -1.19, "B2GP-PLYP-D3(BJ)": -1.08, "CCSD(T)": -1.35}, {"member": "e⁻ + IrO2Br2 → IrO2Br + Br⁻", "note": "In the reference determinant of B2GP-PLYP-D3(BJ), IrO2Br2 is a mixture of spins (⟨S²⟩ is 0.98, against 0.75 for a pure doublet), which makes B2GP-PLYP-D3(BJ) less sure.", "ωB97M-V": -2.43, "PBE0-D3(BJ)": -2.17, "r²SCAN-D4": -2.04, "B2GP-PLYP-D3(BJ)": -2.69, "CCSD(T)": -2.56}, {"member": "e⁻ + SO2Br2 → SO2Br + Br⁻", "ωB97M-V": -1.48, "PBE0-D3(BJ)": -1.4, "r²SCAN-D4": -1.49, "B2GP-PLYP-D3(BJ)": -1.46, "CCSD(T)": -1.46}, {"member": "e⁻ + SeO2Br2 → SeO2Br + Br⁻", "ωB97M-V": -1.86, "PBE0-D3(BJ)": -1.77, "r²SCAN-D4": -1.88, "B2GP-PLYP-D3(BJ)": -1.79, "CCSD(T)": -1.78}, {"member": "e⁻ + TeO2Br2 → TeO2Br + Br⁻", "ωB97M-V": -1.61, "PBE0-D3(BJ)": -1.57, "r²SCAN-D4": -1.68, "B2GP-PLYP-D3(BJ)": -1.48, "CCSD(T)": -1.49}], "agreement": {"margin": 0.05, "all methods": {"on_each_member's_sign": {"agree": 7, "disagree": 1}, "on_each_pair's_order": {"agree": 25, "disagree": 0, "too_close_to_tell": 3}}, "PBE0-D3(BJ) against ωB97M-V": {"on_each_member's_sign": {"agree": 8, "disagree": 0}, "on_each_pair's_order": {"agree": 27, "disagree": 0, "too_close_to_tell": 1}, "mean_difference": 0.153, "mean_absolute_difference_as_percent_of_the_mean_size": 11.4, "mean_absolute_difference_in_changes_between_members_as_percent_of_their_mean_size": 8.3}, "r²SCAN-D4 against ωB97M-V": {"on_each_member's_sign": {"agree": 8, "disagree": 0}, "on_each_pair's_order": {"agree": 27, "disagree": 0, "too_close_to_tell": 1}, "mean_difference": 0.218, "mean_absolute_difference_as_percent_of_the_mean_size": 18.1, "mean_absolute_difference_in_changes_between_members_as_percent_of_their_mean_size": 25.5}, "B2GP-PLYP-D3(BJ) against ωB97M-V": {"on_each_member's_sign": {"agree": 7, "disagree": 1}, "on_each_pair's_order": {"agree": 25, "disagree": 0, "too_close_to_tell": 3}, "mean_difference": 0.356, "mean_absolute_difference_as_percent_of_the_mean_size": 31.4, "mean_absolute_difference_in_changes_between_members_as_percent_of_their_mean_size": 52.8}, "CCSD(T) against ωB97M-V": {"on_each_member's_sign": {"agree": 8, "disagree": 0}, "on_each_pair's_order": {"agree": 26, "disagree": 0, "too_close_to_tell": 2}, "mean_difference": 0.15, "mean_absolute_difference_as_percent_of_the_mean_size": 13.6, "mean_absolute_difference_in_changes_between_members_as_percent_of_their_mean_size": 21.6}}}, {"quantity": "the threshold at 0 K of dissociative ionisation, in eV", "methods_and_checks": ["A threshold is the least energy that an electron has to bring for the parts at rest, with no barrier or resonance calculated, and a negative one means that the step gives out energy. Single points in PySCF, in a triple-zeta basis with diffuse functions (quadruple zeta for CCSD(T)), on ωB97X-D3(BJ) structures, with a shared spin–orbit shift and, unless the value is vertical, zero-point energy. A member may never have been made. Each ion has the lowest form that any start reached. Other isomers weren't searched for, and may lie lower. The check that follows covers only the members that are marked as within it. On 16 measured thresholds of dissociative ionisation (of halomethanes, three hydrides and three carbonyls), ωB97M-V is off by a mean of 0.25 eV (2.1%), which passes the limit of 3% that was set beforehand, as do its trends."], "members": [{"member": "e⁻ + CrO2Br2 → CrO2Br⁺ + Br + 2 e⁻", "note": "The methods disagree on the spin of CrO2Br⁺: the triplet is lower in ωB97M-V, by up to 0.12 eV. The relaxed CrO2Br⁺ is taken as the singlet in every method.", "ωB97M-V": 12.7, "PBE0-D3(BJ)": 12.86, "r²SCAN-D4": 12.98, "B2GP-PLYP-D3(BJ)": 12.71, "CCSD(T)": 12.73}, {"member": "e⁻ + MoO2Br2 → MoO2Br⁺ + Br + 2 e⁻", "ωB97M-V": 12.71, "PBE0-D3(BJ)": 12.81, "r²SCAN-D4": 12.87, "B2GP-PLYP-D3(BJ)": 12.73, "CCSD(T)": 12.73}, {"member": "e⁻ + WO2Br2 → WO2Br⁺ + Br + 2 e⁻", "ωB97M-V": 13.27, "PBE0-D3(BJ)": 13.32, "r²SCAN-D4": 13.38, "B2GP-PLYP-D3(BJ)": 13.26, "CCSD(T)": 13.2}, {"member": "e⁻ + RuO2Br2 → RuO2Br⁺ + Br + 2 e⁻", "note": "The singlet of RuO2Br⁺ lies too close to its triplet to be sure of its spin.", "ωB97M-V": 12.16, "PBE0-D3(BJ)": 12.15, "r²SCAN-D4": 12.12, "B2GP-PLYP-D3(BJ)": 12.25, "CCSD(T)": 12.15}, {"member": "e⁻ + IrO2Br2 → IrO2Br⁺ + Br + 2 e⁻", "note": "In the reference determinant of B2GP-PLYP-D3(BJ), IrO2Br2 is a mixture of spins (⟨S²⟩ is 0.98, against 0.75 for a pure doublet), which makes B2GP-PLYP-D3(BJ) less sure.", "ωB97M-V": 11.08, "PBE0-D3(BJ)": 11.17, "r²SCAN-D4": 11.12, "B2GP-PLYP-D3(BJ)": 10.61, "CCSD(T)": 10.84}, {"member": "e⁻ + SO2Br2 → SO2Br⁺ (rearranged) + Br + 2 e⁻", "note": "SO2Br⁺ has 1 new O–Br contact at a bonding distance (1.85 Å). So this value isn't comparable with an intact ion's.", "ωB97M-V": 11.36, "PBE0-D3(BJ)": 11.84, "r²SCAN-D4": 11.91, "B2GP-PLYP-D3(BJ)": 11.51, "CCSD(T)": 11.47}, {"member": "e⁻ + SeO2Br2 → SeO2Br⁺ (rearranged) + Br + 2 e⁻", "note": "SeO2Br⁺ has 1 new O–Br contact at a bonding distance (1.83 Å). So this value isn't comparable with an intact ion's.", "ωB97M-V": 10.29, "PBE0-D3(BJ)": 10.71, "r²SCAN-D4": 10.72, "B2GP-PLYP-D3(BJ)": 10.4, "CCSD(T)": 10.44}, {"member": "e⁻ + TeO2Br2 → TeO2Br⁺ (rearranged) + Br + 2 e⁻", "note": "TeO2Br⁺ has 1 new O–O contact at a bonding distance (1.49 Å). So this value isn't comparable with an intact ion's.", "ωB97M-V": 10.96, "PBE0-D3(BJ)": 11.16, "r²SCAN-D4": 11.25, "B2GP-PLYP-D3(BJ)": 11.24, "CCSD(T)": 11.25}], "agreement": {"margin": 0.05, "all methods": {"on_each_member's_sign": {"agree": 8, "disagree": 0}, "on_each_pair's_order": {"agree": 26, "disagree": 1, "too_close_to_tell": 1}}, "PBE0-D3(BJ) against ωB97M-V": {"on_each_member's_sign": {"agree": 8, "disagree": 0}, "on_each_pair's_order": {"agree": 26, "disagree": 0, "too_close_to_tell": 2}, "mean_difference": 0.186, "mean_absolute_difference_as_percent_of_the_mean_size": 1.6, "mean_absolute_difference_in_changes_between_members_as_percent_of_their_mean_size": 16.1}, "r²SCAN-D4 against ωB97M-V": {"on_each_member's_sign": {"agree": 8, "disagree": 0}, "on_each_pair's_order": {"agree": 26, "disagree": 1, "too_close_to_tell": 1}, "mean_difference": 0.228, "mean_absolute_difference_as_percent_of_the_mean_size": 2.0, "mean_absolute_difference_in_changes_between_members_as_percent_of_their_mean_size": 19.1}, "B2GP-PLYP-D3(BJ) against ωB97M-V": {"on_each_member's_sign": {"agree": 8, "disagree": 0}, "on_each_pair's_order": {"agree": 26, "disagree": 1, "too_close_to_tell": 1}, "mean_difference": 0.0225, "mean_absolute_difference_as_percent_of_the_mean_size": 1.2, "mean_absolute_difference_in_changes_between_members_as_percent_of_their_mean_size": 18.2}, "CCSD(T) against ωB97M-V": {"on_each_member's_sign": {"agree": 8, "disagree": 0}, "on_each_pair's_order": {"agree": 26, "disagree": 1, "too_close_to_tell": 1}, "mean_difference": 0.035, "mean_absolute_difference_as_percent_of_the_mean_size": 1.0, "mean_absolute_difference_in_changes_between_members_as_percent_of_their_mean_size": 14.7}}}, {"quantity": "the threshold at 0 K of dissociative attachment, with the electron on what remains, in eV", "methods_and_checks": ["A threshold is the least energy that an electron has to bring for the parts at rest, with no barrier or resonance calculated, and a negative one means that the step gives out energy. Single points in PySCF, in a triple-zeta basis with diffuse functions (quadruple zeta for CCSD(T)), on ωB97X-D3(BJ) structures, with a shared spin–orbit shift and, unless the value is vertical, zero-point energy. A member may never have been made. Each ion has the lowest form that any start reached. Other isomers weren't searched for, and may lie lower. Thresholds of attachment aren't checked against measurements."], "members": [{"member": "e⁻ + CrO2Br2 → CrO2Br⁻ + Br", "note": "ωB97M-V is 0.96 eV from CCSD(T) for this value, so the main value is unsure. CCSD(T) is unsure, since its triples move it by 1.41 eV for this value. Its own record has more doubts.", "ωB97M-V": -1.61, "PBE0-D3(BJ)": -1.2, "r²SCAN-D4": -0.31, "B2GP-PLYP-D3(BJ)": 0.82, "CCSD(T)": -0.65}, {"member": "e⁻ + MoO2Br2 → MoO2Br⁻ + Br", "note": "ωB97M-V is 0.35 eV from CCSD(T) for this value, so the main value is unsure. The singlet of MoO2Br⁻ lies too close to its triplet to be sure of its spin.", "ωB97M-V": 0.74, "PBE0-D3(BJ)": 1.06, "r²SCAN-D4": 1.39, "B2GP-PLYP-D3(BJ)": 1.47, "CCSD(T)": 1.09}, {"member": "e⁻ + WO2Br2 → WO2Br⁻ + Br", "ωB97M-V": 1.19, "PBE0-D3(BJ)": 1.56, "r²SCAN-D4": 1.76, "B2GP-PLYP-D3(BJ)": 1.65, "CCSD(T)": 1.31}, {"member": "e⁻ + RuO2Br2 → RuO2Br⁻ + Br", "ωB97M-V": -1.76, "PBE0-D3(BJ)": -1.31, "r²SCAN-D4": -0.88, "B2GP-PLYP-D3(BJ)": -0.99, "CCSD(T)": -1.44}, {"member": "e⁻ + IrO2Br2 → IrO2Br⁻ + Br", "note": "In the reference determinant of B2GP-PLYP-D3(BJ), IrO2Br2 is a mixture of spins (⟨S²⟩ is 0.98, against 0.75 for a pure doublet), which makes B2GP-PLYP-D3(BJ) less sure.", "ωB97M-V": -1.94, "PBE0-D3(BJ)": -1.54, "r²SCAN-D4": -1.23, "B2GP-PLYP-D3(BJ)": -1.79, "CCSD(T)": -1.78}, {"member": "e⁻ + SO2Br2 → SO2Br⁻ + Br", "ωB97M-V": -2.43, "PBE0-D3(BJ)": -2.13, "r²SCAN-D4": -2.12, "B2GP-PLYP-D3(BJ)": -2.38, "CCSD(T)": -2.37}, {"member": "e⁻ + SeO2Br2 → SeO2Br⁻ + Br", "ωB97M-V": -3.13, "PBE0-D3(BJ)": -2.84, "r²SCAN-D4": -2.83, "B2GP-PLYP-D3(BJ)": -3.06, "CCSD(T)": -3.03}, {"member": "e⁻ + TeO2Br2 → TeO2Br⁻ + Br", "ωB97M-V": -2.83, "PBE0-D3(BJ)": -2.58, "r²SCAN-D4": -2.55, "B2GP-PLYP-D3(BJ)": -2.75, "CCSD(T)": -2.7}], "agreement": {"margin": 0.05, "all methods": {"on_each_member's_sign": {"agree": 7, "disagree": 1}, "on_each_pair's_order": {"agree": 28, "disagree": 0}}, "PBE0-D3(BJ) against ωB97M-V": {"on_each_member's_sign": {"agree": 8, "disagree": 0}, "on_each_pair's_order": {"agree": 28, "disagree": 0}, "mean_difference": 0.349, "mean_absolute_difference_as_percent_of_the_mean_size": 17.9, "mean_absolute_difference_in_changes_between_members_as_percent_of_their_mean_size": 4.6}, "r²SCAN-D4 against ωB97M-V": {"on_each_member's_sign": {"agree": 8, "disagree": 0}, "on_each_pair's_order": {"agree": 28, "disagree": 0}, "mean_difference": 0.625, "mean_absolute_difference_as_percent_of_the_mean_size": 32.0, "mean_absolute_difference_in_changes_between_members_as_percent_of_their_mean_size": 22.3}, "B2GP-PLYP-D3(BJ) against ωB97M-V": {"on_each_member's_sign": {"agree": 7, "disagree": 1}, "on_each_pair's_order": {"agree": 28, "disagree": 0}, "mean_difference": 0.593, "mean_absolute_difference_as_percent_of_the_mean_size": 30.3, "mean_absolute_difference_in_changes_between_members_as_percent_of_their_mean_size": 44.2}, "CCSD(T) against ωB97M-V": {"on_each_member's_sign": {"agree": 8, "disagree": 0}, "on_each_pair's_order": {"agree": 28, "disagree": 0}, "mean_difference": 0.275, "mean_absolute_difference_as_percent_of_the_mean_size": 14.1, "mean_absolute_difference_in_changes_between_members_as_percent_of_their_mean_size": 16.1}}}]}